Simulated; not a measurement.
{"formula": "FePd4Au", "space_group": "Pmmm", "property": "magnetic moments under pressure", "method": {"name": "r²SCAN, from cells of slightly less and more volume with the shape and atoms relaxed, at 0 K", "program": "dft", "known_error": "In our tests of r²SCAN on three strongly magnetic metals, the net moment's fall with pressure was within 12% of the measured one in two of them, but three times too small in YFe₂, and in 29 crystals whose d ln m/d ln V was 1 or more, another meta-GGA found no magnetic order in half, and typically differed by a factor of two in the rest."}, "notes": ["The values leave out spin–orbit coupling.", "The remaining notes are on the crystal's structure and ground state.", "r²SCAN puts the magnetic metals Cr, Fe and Co too low in energy beside many of their compounds, so one that has been made can seem unstable, most of all where that element is among its competing phases.", "r²SCAN can give a metal moments that are too large, or that the real one lacks, and can choose the wrong order."], "caution": "Some of these results are doubtful; see the notes after them.", "values": {"log_moment_slope_with_log_volume": null, "hydrostatic_bulk_modulus_GPa": null}, "structure": {"cell": {"a": 2.801, "b": 3.817, "c": 8.418}, "sites": [["Fe", "1a", 0, 0, 0], ["Pd", "2q", 0, 0, 0.3229], ["Pd", "2t", 0.5, 0.5, 0.1561], ["Au", "1h", 0.5, 0.5, 0.5]], "relaxed_in": "r²SCAN", "starting_structure": "a calculated one from the Alexandria database"}, "ground_state": {"method": "r²SCAN", "program": "dft", "energy_above_hull_meV_per_atom": 27, "magnetic_order": "ferromagnetic"}, "notes_on_the_results": {"notes": ["Under pressure the cell's shape doesn't follow smoothly, so the numbers that follow may be far off, and don't count as results. With 2% less and more volume (steps of 0.02 in ln V), and the shape and atoms relaxed, in the same magnetic order, the pressure changes by +3.72 and −3.32 GPa, which is a bulk modulus of 176 GPa. Each 1% of volume changes a by 0.41%, b by 0.22% and c by 0.37%. The integral of the spin density's size, which is 0.78 μB per atom, changes by −0.34% when squeezed and by +0.32% when stretched, so d ln m/d ln V is 0.16. The net moment changes by −0.013 and +0.012 μB per formula unit."]}, "run_times": {"this_property": ["r²SCAN relaxation in a fixed cell, 8 runs (6 atoms, 936 k-points, spin-polarised): from 10 s to 30 s (both of those: 1 step) on 16 vCPUs, summing to 2.2 min."]}}